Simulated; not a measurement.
{"formula": "ErAl3C3", "space_group": "P6_3/mmc", "property": "orbital make-up of the electronic states", "method": {"name": "r²SCAN, with Löwdin's projections of the states", "program": "our DFT code", "known_error": "In our tests on 61 crystals, our DFT code and VASP agreed within 0.05 eV on a centre and 1 point on a share nine times in ten, but another choice of orbitals often changes a share by 10 to 60% of itself, and typically moves a centre by 0.1 eV, or by 0.3 for an early metal's d and 0.7 for a metal's p."}, "notes": ["Our DFT code projects the states on free atoms' orbitals, made orthogonal by Löwdin's method, and our own script averages over energy, so counts and shares are approximate.", "A shell's centre is the mean energy of the middle 80% of its filled states, over all its element's atoms, and its marks are the means around their 10% and 90% points. Its count includes its share of the bonds, so a formally empty shell has one too.", "Energies are from the valence-band top, and states are counted down to −17 eV. A shell may have gaps between its marks, so its centre is a mean and needn't be a level. Weight in a distant band can pull a mark far out, and the centre too.", "The shares of the highest filled and the lowest empty state are means over any states that are degenerate with them. Those within 0.3 eV can differ, since a flatter band nearby can outweigh that state.", "The rest of the states lies in shells that aren't named, such as most elements' outer s, or in no orbital, as between the atoms. Most metals' empty p shells aren't projected on, so their neighbours' counts and shares take in part of that weight.", "The d shell of Er is wide enough to take in part of the neighbours' states, so its weight in the filled states can be too high.", "The remaining notes are on the crystal's structure and ground state.", "Er is calculated as trivalent, with its 4f electrons held in the core, so their moment and levels are left out. Its PAW file is pslibrary's, regenerated with an added f projector that was set by agreement with VASP."], "caution": "The crystal's structure or ground state is in some doubt; see the notes after the results.", "values": {"filled_shells": {"Er 5d": {"electrons_per_atom": 2.0, "centre_eV": null, "lower_mark_eV": null, "upper_mark_eV": -1.4}, "Al 3p": {"electrons_per_atom": 1.5, "centre_eV": null, "lower_mark_eV": null, "upper_mark_eV": -2.0}, "C 2p": {"electrons_per_atom": 3.8, "centre_eV": -2.99, "lower_mark_eV": -5.9, "upper_mark_eV": -1.1}}, "shares_within_0.3_eV_of_the_valence_band_top_percent": {"C 2p": 90, "Al 3p": 2, "Er 5d": 2, "the rest": 5}, "shares_within_0.3_eV_of_the_conduction_band_bottom_percent": {"Er 5d": 58, "C 2p": 15, "Al 3p": 11, "the rest": 16}, "shares_of_the_highest_filled_state_percent": {"C 2p": 95, "the rest": 5}, "shares_of_the_lowest_empty_state_percent": {"Er 5d": 59, "C 2p": 12, "Al 3p": 11, "the rest": 18}}, "structure": {"cell": {"a": 3.405, "c": 17.172}, "sites": [["Er", "2a", 0, 0, 0], ["Al", "2c", "1/3", "2/3", 0.25], ["Al", "4f", "1/3", "2/3", 0.6333], ["C", "2d", "1/3", "2/3", 0.75], ["C", "4f", "1/3", "2/3", 0.092]], "relaxed_in": "r²SCAN", "starting_structure": "a calculated one from the Materials Project"}, "ground_state": {"method": "r²SCAN", "program": "our DFT code", "energy_above_hull_meV_per_atom": 0, "magnetic_order_without_4f_moments": "none"}, "notes_on_the_results": {"notes": ["Part of Er 5d lies far down, among the s bands, which pull its lower mark down to −10.5 eV, and can pull its centre too, which comes out at −3.98 eV, so neither is given as a value.", "Part of Al 3p lies far down, among the s bands, which pull its lower mark down to −12.2 eV, and can pull its centre too, which comes out at −6.25 eV, so neither is given as a value.", "The remaining notes are on the crystal's structure and ground state.", "In r²SCAN, a gap as narrow as this crystal's is often half the real one, or less."]}, "run_times": {"this_property": ["Our DFT code, r²SCAN single point with density of states (14 atoms, 300 k-points, 1,444-point k-mesh for the density of states): 14 s on 16 vCPUs (Intel Xeon)."]}}